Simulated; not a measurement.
{"formula": "Tl4As2O7", "space_group": "P-3m1", "property": "band gap", "method": {"name": "HSE06, without phonons or spin–orbit coupling, but for the values that name the coupling", "program": "dft", "known_error": "In our tests on 150 semiconductors to which it gave 1 to 4 eV, HSE06 missed the measured gap by 0.3 eV on average, and was up to about 1 eV too narrow in ionic ones."}, "notes": ["HSE06's band edges were sought on its k-mesh, at points where the ground state's bands lie at or near their edges, and where its own levels pointed to a narrower gap. So a place that symmetry doesn't fix is usually taken from those bands, and is only rough.", "The change that spin–orbit coupling makes to the gap is from HSE06 made self-consistent with it.", "In our tests on 16 gaps under 4 eV, HSE06 with the coupling was 0.2 eV narrower than measured on average, and it can be 1 eV narrower in an ionic crystal.", "Coordinates of k are in the reciprocal axes of the conventional cell."], "structure": {"cell": {"a": 5.958, "c": 7.637}, "sites": [["Tl", "2d", "1/3", "2/3", 0.0697], ["Tl", "2d", "1/3", "2/3", 0.5799], ["As", "2c", 0, 0, 0.2319], ["O", "1a", 0, 0, 0], ["O", "6i", 0.1564, 0.8436, 0.29]], "relaxed_in": "r²SCAN", "starting_structure": "a calculated one, made by putting other elements into a structure from the Materials Project or the Crystallography Open Database and relaxing it with the learned potential PET-OMat"}, "values": {"band_gap_eV": 3.36, "gap_type": "indirect", "valence_top_at": "near k = (0.07, 0.19, 0.02)", "conduction_bottom_at": "K", "least_direct_gap_eV": 3.63, "least_direct_gap_at": "K", "band_gap_with_spin_orbit_eV": 3.25, "least_direct_gap_with_spin_orbit_eV": 3.53}, "ground_state": {"method": "r²SCAN", "program": "dft", "energy_above_hull_meV_per_atom": 16, "band_gap_eV": 2.9, "band_gap_with_spin_orbit_eV": 2.78, "magnetic_order": "none"}, "run_times": {"this_property": ["HSE06 single point with band energies, 2 runs (13 atoms): 11 s (18 k-points, bands at 2 k-points) and 15 s (36 k-points, bands at 4 k-points) on 16 vCPUs (Intel Xeon).", "HSE06+SOC single point with band energies (13 atoms, 18 k-points, bands at 2 k-points): 93 s on 16 vCPUs (AMD EPYC).", "Together these used 32 vCPU-minutes."]}}